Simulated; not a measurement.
{"formula": "TiV2S6", "space_group": "C2/m", "property": "Bader charges", "method": {"name": "r²SCAN+rVV10, with Bader's analysis of the density", "program": "our DFT code", "known_error": "In our tests on over 100 crystals, our DFT code's and VASP's mean charges of an element differed by 0.01 e in the median, and by about 0.3 e at most, in perchlorates, where our DFT code's match a calculation with all the electrons."}, "notes": ["Sites are numbered by element in the order of the structure's list, and are given only where an element's atoms differ by 0.05 e or more.", "A Bader charge is not an oxidation state: in a salt it's usually smaller, and in an alloy it also counts how the atoms share the space.", "Our own script averages the atoms' charges, and gives any maximum of the density on a bond between two like atoms of a non-metal or metalloid to those atoms.", "Electrons between the atoms, as in an electride, count as an atom's unless the density has a maximum there.", "The remaining notes are on the crystal's structure and ground state.", "Without a U, r²SCAN+rVV10 can turn an insulating sulfide or selenide with moments into a metal, as r²SCAN did GaV₄S₈ in our tests, though most such metals had no gap in HSE06 either.", "r²SCAN+rVV10 can give a metal moments that are too large, or that the real one lacks, and can choose the wrong order."], "caution": "The crystal's structure or ground state is in some doubt; see the notes after the results.", "values": {"mean_charges_e": {"Ti": 1.82, "V": 1.58, "S": -0.83}, "charges_of_unlike_sites_e": {"S1": -0.83, "S2": -0.79, "S3": -0.87}, "mean_basin_volumes_Å3": {"Ti": 8.5, "V": 8.7, "S": 23.7}}, "structure": {"cell": {"a": 15.317, "b": 3.283, "c": 7.055, "beta": 108.88}, "sites": [["Ti", "2a", 0, 0, 0], ["V", "4i", 0.327, 0, 0.6584], ["S", "4i", 0.1665, 0, 0.0954], ["S", "4i", 0.168, 0, 0.5798], ["S", "4i", 0.4944, 0, 0.7501]], "relaxed_in": "r²SCAN+rVV10", "starting_structure": "a calculated one from the Alexandria database"}, "ground_state": {"method": "r²SCAN+rVV10", "program": "our DFT code", "energy_above_hull_meV_per_atom": 38, "magnetic_order": "ferromagnetic", "kind_of_order_is_decided_in_this_method": false}, "notes_on_the_results": {"notes": ["The remaining notes are on the crystal's structure and ground state.", "The magnetic order is undecided, since the lowest states are too close to rank with confidence."]}, "run_times": {"this_property": ["Our DFT code, r²SCAN+rVV10 single point with Bader charges (9 atoms, 768 k-points, spin-polarised): 51 s on 16 vCPUs (AMD EPYC)."]}}